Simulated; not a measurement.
{"subject": "Diffusion of one Mo adatom on Ru(0001) with a quarter monolayer of N", "series": ["Adatoms on Ru(0001) with a quarter monolayer of N, in which the adatom changes", "Mo adatoms on Ru(0001), with a quarter monolayer of an adsorbate, in which the adsorbate changes"], "substrate": "The cell has Ru₆₄N₄ and one adatom, in 10.76 × 10.76 Å at 60°, and is 23.1 Å high. It was cut from the hcp crystal (a = 2.691 Å in PBEsol, and r²SCAN+rVV10's c/a of 1.577), with close-packed rows along x, and its lowest 32 atoms are held. The added element's arrangement is a chosen model, p(2×2) and begun in the hcp hollows, and wasn't compared with others, such as mixed, clustered or misfitted ones. The clean slab was relaxed in each semilocal method, also from one random shake, which found nothing lower by over 0.02 eV. No other reconstruction was tried, whatever the real face does.", "method": {"PBEsol": "Plane-wave PAW in the DFT code, with a cutoff of 510 eV (the middle of a smooth one), 3 × 3 k-points centred on Γ, Gaussian smearing of 0.15 eV extrapolated to zero, and a dipole correction. Sites and saddles were run without spin, unless a test of each found a lower magnetic state. Each site and saddle is converged to 0.03 eV/Å on DFT's own forces, and each saddle's DFT curvature along its path is negative or nearly zero, unless a doubt says otherwise. Forces had an SCF tolerance of 1e-6 eV an atom, which is looser than the default. Each energy had the default, and the program's search for lower electronic states. In a magnetic slab that search keeps the order of the slab's moments.", "r²SCAN+rVV10": "Converged in the same way at its own lattice constant (+0.2%), with a cutoff of 510 eV. PBEsol's points didn't give its barriers, so it had a search of its own, from those paths.", "RPBE": "Converged in the same way at its own lattice constant (+1.6%), with a cutoff of 510 eV. PBEsol's points didn't give its barriers, so it had a search of its own, from those paths.", "search": "The learned potential PET-MAD-S v1.6.0 and then PET-OMAD-S v1.0.0, corrected to this case's 32 PBEsol points, proposed the structures. From 10 unlike places it found 5 sites and traced 6 paths between sites. Exchange with the surface's atoms isn't covered. Every energy here is DFT's, but which sites a saddle joins, and the stability of each point in other directions, rest on that corrected potential.", "left_out": "The energies have no zero-point or thermal part, and no spin–orbit coupling. The cell is neutral, and the surface has no defects but those named."}, "known_errors": ["No measurement on a strained, capped, alloyed or partly covered metal was compared. Against 87 measured barriers on flat faces, mostly of metals, r²SCAN+rVV10's median error is 26% (0.08 eV), more often too high than too low, which misses our mark of 20%. Between cases that share an adatom or a substrate and differ by over 0.1 eV, it has the right order in 169 of 186 pairs, with a mean error of 47% of the mean difference. The measurements have errors too, and those of different laboratories sometimes differ severalfold. On the 67 that all three have, the median errors are 25% in r²SCAN+rVV10, 26% in PBEsol and 19% in RPBE.", "Against 26 measured adsorption energies of metal atoms, nearly all on metals, r²SCAN+rVV10's median error is 26% (0.53 eV; always guessing the measured median gives 15%), and it binds too strongly in 21. That misses our mark of 10%.", "A harder search from other starts, begun on another potential, was made for 24 random cases of this sort. It changed none of 31 barriers by over 0.03 eV, and 2 more had a value in only one of the searches. Rearranged structures are only met by chance, and it met one over 0.1 eV below the usual search's lowest in 1 of those cases. In one its lowest site was 1.6 eV (20%) higher.", "In 15 random cases on flat metals, two more layers with a finer k-mesh and more vacuum changed barriers by a mean of 0.01 eV (2% of their mean size) and at most 0.03 eV, and adsorption energies by a mean of 0.04 eV (1% or less of their mean size) and at most 0.14 eV. In 1 case the larger cell gave no barrier. In one more the two cells' lowest sites were unlike structures, 2.8 eV apart.", "In 11 random cases on flat metals, a wider cell changed barriers by a mean of 0.01 eV (3% of their mean size) and at most 0.07 eV, and adsorption energies by a mean of 0.04 eV (1% of their mean size) and at most 0.11 eV. In one more the two cells' lowest sites were unlike structures, 1.1 eV apart."], "meanings": "An adsorption energy is from the clean slab and the free atom, and is negative where the atom binds. A barrier for hopping is the highest saddle on the lowest route that was found from the adatom's lowest site to a copy of it, less that site's energy. A structure counts as rearranged, and not as a site, if an atom of the slab has left its place, or if the adatom lies over 2 Å below where it would touch the slab from above (by covalent radii). The capping N isn't counted in that height, so a site may lie between the caps or under them. At a site the N may have moved to the next hollow, but not off the slab.", "doubts": ["Some of these results are doubtful; see the notes after them."], "energies_eV": {"barrier for hopping, in the easiest direction": {"r²SCAN+rVV10": 0.62, "RPBE": 0.713}, "adsorption energy": {"PBEsol": -5.637, "r²SCAN+rVV10": -4.452, "RPBE": -4.269}}, "not_found": ["PBEsol has no barrier for hopping in the easiest direction, as it didn't converge on a saddle at the top of the path."], "agreement_between_methods": ["The barrier for hopping spans 0.093 eV among these 2 methods, or 14% of their mean size.", "The adsorption energy spans 1.368 eV among these 3 methods, or 29% of their mean size.", "They agree on the sign of each energy that more than one of them gives."], "rates_per_second": {"about": "At 25, 100, 250 and 400 °C, for crossing one copy of that saddle from the site that its barrier counts from, by transition-state theory with no tunnelling or recrossing. The prefactors haven't been checked against measurements, and an error of 0.1 eV in a barrier changes a rate 49-fold at 25 °C and 5.6-fold at 400 °C.", "hopping, in the easiest direction": {"prefactor": "6.2e12, 7.8e12, 1.1e13, 1.4e13 (assumed to be kT/h, so these rates may be tenfold off or more)", "r²SCAN+rVV10": "2.1e2, 3.3e4, 1.2e7, 3.2e8", "RPBE": "5.5e0, 1.8e3, 1.5e6, 6.4e7", "fastest_over_slowest": "37, 18, 7.9, 5"}}, "sites_and_saddles_in_PBEsol": {"lowest site": {"nearest_neighbours_A": "1 N at 1.89, 1 Ru at 2.33, 2 Ru at 2.54", "height_over_the_clean_slab's_outermost_atom_A": 0.84, "most_displaced_atom_of_the_slab": "N, by 1.62 Å, with its neighbours 1 Mo at 1.89, 1 Ru at 1.99, 2 Ru at 2.09 Å", "adatom's_Bader_charge_e": 0.8, "adatom's_Hirshfeld_moment_muB": 0.0, "change_in_the_work_function_eV": -0.91, "atoms_around_the_adatom_A": "Mo 0.00 0.00 0.00; N 0.00 -1.81 -0.54; Ru 0.00 1.41 -1.86; Ru -1.44 -1.01 -1.82; Ru 1.45 -1.01 -1.82; Ru -2.64 1.30 -1.93; Ru 2.64 1.30 -1.93; Ru 0.00 -3.28 -1.88; Ru 0.00 -0.22 -4.00"}, "other site 1": {"energy_over_the_lowest_site_eV": 0.095, "place": "a bridge", "nearest_neighbours_A": "1 N at 1.93, 1 Ru at 2.29, 1 Ru at 2.42", "height_over_the_clean_slab's_outermost_atom_A": 0.8, "most_displaced_atom_of_the_slab": "N, by 0.34 Å", "adatom's_Bader_charge_e": 0.85, "adatom's_Hirshfeld_moment_muB": 0.0, "change_in_the_work_function_eV": -0.9, "atoms_around_the_adatom_A": "Mo 0.00 0.00 0.00; N -0.60 1.76 -0.51; Ru -0.68 -1.18 -1.85; Ru 0.79 1.26 -1.91; Ru 2.03 -1.08 -1.74; Ru -2.03 1.13 -1.79; N 2.07 -2.75 -0.75; Ru -3.34 -1.11 -1.81; Ru -0.64 3.52 -1.79; Ru 3.36 1.15 -1.83; Ru 0.66 -3.52 -1.82; Ru 0.73 -0.39 -3.95"}}, "in_the_other_searches": {"r²SCAN+rVV10": {"lowest site": {"nearest_neighbours_A": "1 N at 1.89, 1 Ru at 2.33, 1 Ru at 2.54, 1 Ru at 2.55", "size_of_the_adatom's_moment_muB": 0.0}, "saddle of the easiest hop": {"place": "0.3 Å from an hcp hollow (above an atom of the second layer)", "nearest_neighbours_A": "1 Ru at 2.21, 2 N at 2.46, 2 Ru at 2.49", "size_of_the_adatom's_moment_muB": 0.0}}, "RPBE": {"lowest site": {"nearest_neighbours_A": "1 N at 1.90, 1 Ru at 2.36, 2 Ru at 2.58", "size_of_the_adatom's_moment_muB": 0.0}, "saddle of the easiest hop": {"place": "0.3 Å from an hcp hollow (above an atom of the second layer)", "nearest_neighbours_A": "1 Ru at 2.23, 2 N at 2.50, 2 Ru at 2.53", "size_of_the_adatom's_moment_muB": 0.0}}}, "clean_surface": {"work_function_eV": {"PBEsol": 5.39, "r²SCAN+rVV10": 5.4, "RPBE": 5.14}, "top_layer's_d_band_centre_from_the_Fermi_level_eV": {"PBEsol": {"Ru": -1.66}}, "largest_Hirshfeld_moment_of_an_atom_muB": {"PBEsol": 0.0, "r²SCAN+rVV10": 0.34, "RPBE": 0.0}}, "free_atom": {"moment_muB": {"PBEsol": 6.0, "r²SCAN+rVV10": 6.0, "RPBE": 6.0}}, "notes_on_the_results": {"doubts": ["The clean slab is magnetic in r²SCAN+rVV10 (up to 0.34 μB on an atom), but not in PBEsol and RPBE. That magnetism may be an error of the functional, which its values then carry."]}, "run_times": ["r²SCAN+rVV10 relaxation of a bulk metal in the DFT code (2 atoms): 12 s on 8 vCPUs (AMD EPYC).", "r²SCAN+rVV10 relaxation of a clean slab (68 atoms): 923 s on 16 vCPUs (AMD EPYC).", "PBEsol relaxation of a bulk metal in the DFT code (2 atoms): 8 s on 8 vCPUs (AMD EPYC).", "PBEsol relaxation of a clean slab, 2 runs (68 atoms): 44 to 234 s each on 16 vCPUs (AMD EPYC).", "search for sites and paths on the learned potential PET-MAD-S v1.6.0 (69 atoms): 251 s on 8 vCPUs (Intel Xeon).", "PBEsol single points that steer the search in the DFT code, 5 runs (69 atoms): 37 to 639 s each on 16 vCPUs (AMD EPYC, Intel Xeon).", "search for sites and paths on the learned potential PET-OMAD-S v1.0.0, corrected to the DFT points so far, 11 runs (69 atoms): 79 to 237 s each on 8 vCPUs (AMD EPYC).", "PBEsol points that settle a minimum, and its search for lower states, in the DFT code, 2 runs (69 atoms): 376 to 449 s each on 16 vCPUs (AMD EPYC, Intel Xeon).", "PBEsol points that settle a saddle, and its search for lower states, in the DFT code, 4 runs (69 atoms): 113 to 595 s each on 16 vCPUs (AMD EPYC, Intel Xeon).", "PBEsol single point of a clean slab, with the search for lower states, in the DFT code (68 atoms): 285 s on 16 vCPUs (AMD EPYC).", "PBEsol states of a free atom in the DFT code (1 atoms): 13 s on 8 vCPUs (AMD EPYC).", "r²SCAN+rVV10 single point of a clean slab, with the search for lower states, in the DFT code (68 atoms): 1,042 s on 16 vCPUs (AMD EPYC).", "r²SCAN+rVV10 states of a free atom in the DFT code (1 atoms): 32 s on 8 vCPUs (AMD EPYC).", "r²SCAN+rVV10 points that settle a minimum, and its search for lower states, in the DFT code (69 atoms): 2,578 s on 16 vCPUs (Intel Xeon).", "r²SCAN+rVV10 single points that steer the search in the DFT code, 4 runs (69 atoms): 447 to 4,657 s each on 16 vCPUs (AMD EPYC, Intel Xeon).", "r²SCAN+rVV10 points that settle a saddle, and its search for lower states, in the DFT code (69 atoms): 3,901 s on 16 vCPUs (Intel Xeon).", "RPBE relaxation of a bulk metal in the DFT code (2 atoms): 8 s on 8 vCPUs (AMD EPYC).", "RPBE relaxation of a clean slab, 2 runs (68 atoms): 72 to 416 s each on 16 vCPUs (AMD EPYC).", "RPBE single point of a clean slab, with the search for lower states, in the DFT code (68 atoms): 499 s on 16 vCPUs (AMD EPYC).", "RPBE states of a free atom in the DFT code (1 atoms): 12 s on 8 vCPUs (AMD EPYC).", "RPBE points that settle a minimum, and its search for lower states, in the DFT code (69 atoms): 781 s on 16 vCPUs (AMD EPYC 9755).", "RPBE single points that steer the search in the DFT code, 3 runs (69 atoms): 135 to 281 s each on 16 vCPUs (AMD EPYC, AMD EPYC 9755).", "RPBE points that settle a saddle, and its search for lower states, in the DFT code (69 atoms): 1,108 s on 16 vCPUs (Intel Xeon)."]}